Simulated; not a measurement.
{"material": "amorphous Si₉₅Ca₅ oxynitride with 90% N", "family": "silicate glasses and oxynitrides", "design": {"base": "Si", "second": "Ca", "second_percent": 5, "third": null, "third_percent": 0, "fourth": null, "fourth_percent": 0, "nitrogen": 90}, "nominal_atomic_percent": {"Ca": 2.13, "N": 51.62, "O": 5.74, "Si": 40.51}, "method": "The learned potential PET-MAD-S 1.6 cooled 6 melts of about 101 atoms (starting temperature 3700 to 4100 K) at 80 to 90 K/ps, with its pressure corrected to DFT's, to 45% of their starting temperature, and then to 300 K in a few ps. r²SCAN+rVV10 then relaxed each glass's atoms and volume at 0 K. Springs kept the hot anions from pairing. So fast a quench leaves more disorder than a real glass has, and the composition may really crystallise or unmix. VASP then calculated the cells in r²SCAN+rVV10 at one k-point, without spin. A cell counts as relaxed if no force is over 0.15 eV/Å. A learned potential proposes how the ions follow a strain or a field, and directions in which it slides are pinned. That can leave one cell's modulus a fifth too high. The moduli are Voigt's averages, an upper bound. Neighbours are counted within 1.32 times the cation's usual distance to its three nearest anions, and their means are over the cations. The mean bond length averages each kind of bond's median. The formation energy is from the elements' crystals and molecules, whose runs had their own cutoff and k-meshes, with no correction. The electrons' responses are plain r²SCAN's. The spectrum is of independent electrons on a finer mesh, with the empty bands raised by HSE06's shift. Tauc's line is fitted where α is 30,000 to 200,000 per cm, and no gap is given where it ends well below the cells' lowest transitions. The index is at 633 nm, from ε∞ in a finite field, with that spectrum's dispersion.", "check_against_measurements": {"summary": "Against measurements on dense films and bulk glasses of oxides and oxynitrides, this method's mean error, and its root-mean-square error in a change, were: density 1% low and 5% (45 cases); Young's modulus 18% low and 21% (29 cases); index 1% high and 3% (34 cases); dielectric constant κ 3% low and 37% (76 cases); Tauc gap 13% low and 23% (31 cases, and 1 with no value). Over amorphous materials of all sorts, they were 1% high and 2% for 50 bond lengths, and 1% high and 13% for 53 coordination numbers. No formation energy or thermal conductivity was compared.", "properties": {"density": {"bar": "met", "least_change_taken_as_resolved": "12%"}, "Young's modulus": {"bar": "missed, with an error in a change of 21% (23% among films), against a bar of 11% and 64% for predicting no change", "least_change_taken_as_resolved": "26%"}, "refractive index": {"bar": "missed, with an error in a change of 4.1% among films, against a bar of 3.5% and 19% for predicting no change", "least_change_taken_as_resolved": "7%"}, "dielectric constant κ": {"bar": "missed, with an error in a change of 37% (45% among films), against a bar of 15% and 90% for predicting no change", "least_change_taken_as_resolved": "45%"}, "Tauc gap": {"bar": "missed, with an error in a change of 23%, against a bar of 9% and 39% for predicting no change", "least_change_taken_as_resolved": "26%"}, "mean bond length": {"bar": "missed, with an error in a change of 2.7% among films, against a bar of 2% and 22% for predicting no change", "least_change_taken_as_resolved": "4%"}, "mean coordination number": {"bar": "missed, with an error in a change of 13% (15% among films), against a bar of 10% and 69% for predicting no change", "least_change_taken_as_resolved": "17%"}}}, "density_g_per_cm3": {"mean": 2.956, "standard_error": 0.026, "cells": 6}, "youngs_modulus_gpa": {"mean": 217.594, "standard_error": 2.658, "cells": 6}, "refractive_index": {"mean": 1.994, "standard_error": 0.012, "cells": 4}, "static_dielectric_constant": {"mean": 9.138, "standard_error": 0.459, "cells": 4}, "tauc_gap_ev": {"mean": 4.514, "standard_error": 0.012, "cells": 4}, "mean_coordination": {"mean": 4.128, "standard_error": 0.014, "cells": 6}, "mean_bond_length_angstrom": {"mean": 1.802, "standard_error": 0.011, "cells": 6}, "formation_energy_ev_per_atom": {"mean": -1.256, "standard_error": 0.004, "cells": 6}, "reuss_lower_bound_on_youngs_modulus_gpa": 210.302, "neighbours": {"Ca": {"N": {"number": 5.769, "median_distance_angstrom": 2.621}, "O": {"number": 0.769, "median_distance_angstrom": 2.547}}, "N": {"Ca": {"number": 0.24, "median_distance_angstrom": 2.621}, "Si": {"number": 2.907, "median_distance_angstrom": 1.738}}, "O": {"Ca": {"number": 0.286, "median_distance_angstrom": 2.547}, "Si": {"number": 2.086, "median_distance_angstrom": 1.65}}, "Si": {"N": {"number": 3.702, "median_distance_angstrom": 1.738}, "O": {"number": 0.298, "median_distance_angstrom": 1.65}}}, "spectrum": {"note": "Near and below the gap it includes the defect states that so fast a quench leaves.", "photon_energy_ev": [3.5, 4.0, 4.5, 5.0, 5.5, 6.0, 6.5, 7.0, 7.5], "epsilon_2": [0.0, 0.004, 0.046, 0.2, 0.428, 0.839, 1.337, 2.054, 2.642]}, "notes_on_the_results": {"remarks": ["HSE06's highest filled and lowest empty levels at Γ, which may be a defect's, lie 3.82, 4.34, 4.17, 4.01 eV apart in the cells. It puts the six levels on each side of the gap 0.92 eV further apart, on average, than r²SCAN does.", "Tauc's line is fitted to the cells' mean r²SCAN spectrum of independent electrons, raised by that much, where α is 30,000 to 200,000 cm⁻¹. α first reaches 10,000 cm⁻¹ at 4.75 eV and 100,000 cm⁻¹ at 5.95 eV.", "The cells' own indices are 1.997, 2.011, 1.959, 2.008, and those cells' mean density is 2.975 g/cm³."]}, "run_times": ["melt and quench on the learned potential PET-MAD-S 1.6 (with VASP's single points, to correct its pressure), 6 runs (100 to 101 atoms): 6,797 to 10,748 s each on 4 vCPUs (AMD EPYC).", "r²SCAN+rVV10 relaxation in VASP, 6 runs (100 to 101 atoms): 182 to 859 s each on 16 vCPUs (AMD EPYC, Intel Xeon).", "r²SCAN response to a field in VASP, 4 runs (100 to 101 atoms): 557 to 1,115 s each on 16 vCPUs (AMD EPYC, Intel Xeon).", "r²SCAN+rVV10 force constants in VASP, 4 runs (100 to 101 atoms): 381 to 672 s each on 16 vCPUs (AMD EPYC).", "r²SCAN+rVV10 elastic constants in VASP, 6 runs (100 to 101 atoms): 504 to 815 s each on 16 vCPUs (AMD EPYC, Intel Xeon).", "HSE06 levels in VASP, 4 runs (100 to 101 atoms): 92 to 156 s each on 16 vCPUs (AMD EPYC, Intel Xeon).", "r²SCAN optical spectrum in VASP, 4 runs (100 to 101 atoms): 323 to 648 s each on 16 vCPUs (AMD EPYC, Intel Xeon)."]}